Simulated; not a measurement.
{"formula": "Rb2MnH6", "space_group": "Fm-3m", "property": "magnetic ordering temperature, exchange couplings and magnons", "method": {"name": "r²SCAN fit to collinear orders' energies, with a classical Monte Carlo", "program": "The DFT code and UppASD 6.0.2", "known_error": "On insulators in our tests, it came within a quarter of the measured ordering temperature for 8 of 17, and was mostly too high."}, "notes": ["The couplings are from the energies of collinear orders, with the relaxed crystal held. 10 runs were made, in cells of up to 36 atoms. The k-meshes have 16 to 36 points.", "The Curie–Weiss temperature is much rougher than an ordering temperature, and can have the wrong sign where couplings compete.", "A coupling's neighbours are the number of such pairs that an atom of its first site has, on average.", "With the same couplings, quantum spins S would have mean-field and Curie–Weiss temperatures (S + 1)/S times as large as these classical ones.", "For Cr, Mn, Fe and Ni, r²SCAN's couplings are about 1.2 to 2.2 times too strong (judging by Alaei et al., arXiv:2504.15764). Classical spins order too low, which partly hides that in the temperature.", "The remaining notes are on the crystal's structure and ground state.", "r²SCAN can choose the wrong magnetic order, or give one to a crystal that really has none."], "caution": "Some of these results are doubtful; see the notes after them.", "values": {"neel_temperature_K": null, "mean_field_temperature_K": 1.6, "curie_weiss_temperature_K": -4.9, "model_keeps_the_order": true, "magnon_bandwidth_meV": 0.56, "fastest_magnon_speed_km_per_s": 0.37, "mean_spins_with_what_they_induce_μB": {"Mn": 3.0}, "chief_couplings": [{"pair": "Mn–Mn", "distance_Å": 6.02, "neighbours": 12, "spins": "67% opposed", "J_meV": -0.11}]}, "structure": {"cell": {"a": 8.518}, "sites": [["Rb", "8c", 0.25, 0.25, 0.25], ["Mn", "4a", 0, 0, 0], ["H", "24e", 0.1931, 0, 0]], "relaxed_in": "r²SCAN", "starting_structure": "a calculated one from the Alexandria database"}, "ground_state": {"method": "r²SCAN", "program": "dft", "energy_above_hull_meV_per_atom": 0, "magnetic_order": "antiferromagnetic"}, "notes_on_the_results": {"notes": ["They are fitted to E = −Σ J e·e over pairs of unit vectors, so a positive J favours parallel spins. There are 2 couplings, out to 8.5 Å, which take in those of longer bonds. Of the couplings, 1 is too small to tell from none, and taken as none. The fit misses the energies by 0.00 meV per spin, where those energies span 0.85 meV per spin.", "All of one atom's couplings add up to: Mn +0.42 meV. In such a sum each counts as positive where it favours this order. In the model, parallel spins lie 0.85 meV per spin above this order, with the structure held.", "In the model this order is stable against every small turn, so no spiral, canting or other order lies lower.", "In a classical Monte Carlo (UppASD) it orders at 0.54 K, against 1.6 K in mean field. In two directions or three the order has next to no stiffness against a slow twist, since its couplings are weak there, or cancel. The Monte Carlo's figure then rests on what little holds the order together, and on the shape of the sample that was simulated, so it isn't given as a value. Whether and where the real crystal orders would also depend on quantum fluctuations and on the anisotropy, which is left out.", "The magnons are from linear spin-wave theory without anisotropy. The long waves' speed in the slowest direction couldn't be settled.", "The remaining notes are on the crystal's structure and ground state.", "Without a U, the gap in r²SCAN of a compound with moments on an open d shell can be several times too narrow."]}, "run_times": {"this_property": ["r²SCAN single point, 8 runs (spin-polarised): from 9 s (18 atoms, 32 k-points) to 97 s (36 atoms, 16 k-points) on 4 vCPUs (Intel Xeon), summing to 4.0 min.", "r²SCAN single point, 2 runs (36 atoms, 16 k-points, spin-polarised): 7 s each on 16 vCPUs (Intel Xeon).", "UppASD, classical Heisenberg Monte Carlo temperature scan with the model's ground state and spin waves (2 spins and 12 couplings per cell, supercells of some thousands of spins): 17 s on 16 vCPUs (Intel Xeon).", "Together these used 24 vCPU-minutes."]}}